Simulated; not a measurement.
{"formula": "Mg2Cu6Ga5", "space_group": "Pm-3", "property": "relaxed structure and formation energy", "method": {"name": "r²SCAN", "program": "dft", "known_error": "On alloys and other crystals with few anions or none in our tests, it missed measured formation enthalpies by 0.05 eV per atom and volumes by 1.5% on average. Its competing phases and elements may have used any of our builds. Put on one zero, their energies agreed within 0.13 meV per atom in nine of ten, but about one magnetic run in fifty ended in another state."}, "notes": ["A learned potential took the relaxation's first steps, and DFT finished it. No distortion of lower symmetry was looked for, except any that an order of spins or orbitals brings, so the crystal may be unstable against one.", "The hull is built from a list of measured and predicted phases of these elements, in the same method. Most of those were relaxed by a learned potential and then loosely by DFT, which in a few left the potential's cell as it was.", "In our tests the cohesive energies of 22 transition metals missed by 0.4 eV per atom on average, and a compound carries its elements' errors in proportion.", "The states at the Fermi level are averaged over about 0.1 eV.", "A label such as Cu1 counts that element's sites, in the structure's order.", "The formation energy is relative to hcp Mg, fcc Cu and α-Ga.", "Our list of phases has no other structure of this formula, so none was compared."], "values": {"formation_energy_eV_per_atom": -0.191, "energy_above_hull_meV_per_atom": 0, "cohesive_energy_eV_per_atom": 3.34, "band_gap_eV": 0.0, "states_at_fermi_level_per_eV_per_atom": 0.24, "unenhanced_sommerfeld_coefficient_mJ_per_K2_per_mol_of_atoms": 0.58, "density_g_per_cm3": 7.03, "volume_Å3_per_atom": 14.14, "magnetic_order": "none", "dimensions_of_bonding": 3, "is_polar": false, "nearest_neighbours_Å": {"Cu–Ga": 2.44, "Mg–Cu": 2.82}, "neighbours": {"Mg": "6 Cu (2 at 2.82 and 4 at 2.83 Å), 8 Ga (2 at 2.94, 4 at 3.04 and 2 at 3.14 Å) and 1 Mg at 2.97 Å", "Cu1": "6 Ga (4 at 2.53 and 2 at 2.62 Å) and 4 Cu at 2.61 Å", "Cu2": "4 Ga (1 at 2.44, 1 at 2.50 and 2 at 2.51 Å), 5 Cu (4 at 2.62 and 1 at 2.70 Å) and 3 Mg (1 at 2.82 and 2 at 2.83 Å) [icosahedron]", "Ga1": "12 Cu at 2.50 Å [icosahedron]", "Ga2": "4 Cu (2 at 2.44 and 2 at 2.62 Å), 5 Ga (1 at 2.68 and 4 at 2.96 Å) and 4 Mg (2 at 2.94 and 2 at 3.14 Å)", "Ga3": "6 Cu (3 at 2.51 and 3 at 2.53 Å), 3 Ga at 2.96 Å and 3 Mg at 3.04 Å"}, "lowest_mixture_of_other_formulas": [{"formula": "CuGa", "space_group": "C2/m", "share_of_atoms": 0.5, "formation_energy_eV_per_atom": -0.116, "structure_is_from": "our own calculations"}, {"formula": "Mg2Cu3Ga", "space_group": "P6_3/mmc", "share_of_atoms": 0.346, "formation_energy_eV_per_atom": -0.238, "structure_is_from": "Alexandria"}, {"formula": "MgCuGa2", "space_group": "Cmcm", "share_of_atoms": 0.154, "formation_energy_eV_per_atom": -0.187, "structure_is_by_analogy": true}], "energy_above_that_mixture_meV_per_atom": -22}, "structure": {"cell": {"a": 8.201}, "sites": [["Mg", "6f", 0.3186, 0, 0.5], ["Cu", "6e", 0.2247, 0, 0], ["Cu", "12k", 0.5, 0.2428, 0.3356], ["Ga", "1b", 0.5, 0.5, 0.5], ["Ga", "6g", 0.1633, 0.5, 0], ["Ga", "8i", 0.218, 0.218, 0.218]], "relaxed_in": "r²SCAN", "before_relaxation": {"source": "a calculated one from the Materials Project", "space_group": "Pm-3", "cell": {"a": 8.199}, "sites": [["Mg", "6f", 0.3187, 0, 0.5], ["Cu", "6e", 0.2247, 0, 0], ["Cu", "12k", 0.5, 0.2426, 0.3364], ["Ga", "1b", 0.5, 0.5, 0.5], ["Ga", "6g", 0.1639, 0.5, 0], ["Ga", "8i", 0.218, 0.218, 0.218]]}}, "notes_on_the_results": {"notes": ["The relaxed crystal is itself among the listed phases, one from the Materials Project, and the Materials Project or the COD lists a sample in its space group.", "No lower state came from starting with parallel spins."]}, "run_times": {"relaxation_and_ground_state": ["The learned potential PET-MAD, first guess at the structure, which DFT may not use (39 atoms): 14 s on 4 vCPUs (AMD EPYC).", "r²SCAN single point, 2 runs (39 atoms): 23 s (54 k-points, light settings) and 30 s (3×3×3 k-mesh, spin-polarised) on 4 vCPUs (AMD EPYC).", "r²SCAN single point, 3 runs (39 atoms): from 13 s (54 k-points, spin-polarised, light settings) to 19 s (250 k-points) on 16 vCPUs (AMD EPYC), summing to 48 s.", "r²SCAN relaxation (39 atoms, 5×5×5 k-mesh, 4 steps): 17 s on 16 vCPUs (AMD EPYC).", "r²SCAN single point with band energies (39 atoms, 5×5×5 k-mesh, bands at 35 k-points): 19 s on 16 vCPUs (AMD EPYC).", "Together these used 27 vCPU-minutes."]}}